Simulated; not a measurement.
{"formula": "ScBO3", "space_group": "R-3c", "property": "electronic permittivity and Born charges", "method": {"name": "HSE06 perturbation theory, with the ions held, on the structure from r²SCAN", "program": "dft", "known_error": "In our tests of HSE06 on 19 crystals without moments, the electronic permittivity was typically 2% from the measured one, and at worst 35% too low."}, "notes": ["The indices and the reflectance, at normal incidence, hold well below the gap and above the vibrations, and the polarisability is by Clausius and Mossotti's relation. A single permittivity is a mean over directions, and the single index and the reflectance follow from the mean electronic permittivity. The principal indices are listed lowest first, and the birefringence is their spread.", "Tensors have x along a and y in the plane of a and b, and a Born tensor is that of the atom at its site's listed position, with a row for each direction of the field.", "The structure's stability wasn't tested in HSE06.", "The remaining notes are on the crystal's structure and ground state.", "The gap in r²SCAN is typically 20 to 30% too narrow, by our tests."], "structure": {"cell": {"a": 4.763, "c": 15.301}, "sites": [["Sc", "6b", 0, 0, 0], ["B", "6a", 0, 0, 0.25], ["O", "18e", 0.2893, 0, 0.25]], "relaxed_in": "r²SCAN", "starting_structure": "a measured one from the Crystallography Open Database"}, "values": {"electronic_permittivity": 3.4, "refractive_index": 1.84, "principal_refractive_indices": [1.788, 1.87, 1.87], "birefringence": 0.082, "reflectance_below_the_gap": 0.088, "electronic_polarisability_Å3_per_formula_unit": 5.31, "electronic_permittivity_tensor": [[3.5, 0, 0], [0, 3.5, 0], [0, 0, 3.2]], "born_charges_e": [{"site": "Sc", "mean": 3.93, "tensor": [[3.89, 0.08, 0], [-0.08, 3.89, 0], [0, 0, 4.02]]}, {"site": "B", "mean": 2.3, "tensor": [[3.01, 0, 0], [0, 3.01, 0], [0, 0, 0.89]]}, {"site": "O", "mean": -2.08, "tensor": [[-2.71, 0, 0], [0, -1.89, -0.6], [0, -0.58, -1.63]]}]}, "measured": ["Measured: refractive index 1.78 (at 589 nm, least principal value, handbook value in mineralogists' notation).", "Measured: refractive index 1.872 (calcite type, in the basal plane)."], "ground_state": {"method": "r²SCAN", "program": "dft", "energy_above_hull_meV_per_atom": 0, "magnetic_order": "none"}, "run_times": {"this_property": ["HSE06 single point (10 atoms, 25 k-points): 7 s on 16 vCPUs (AMD EPYC).", "HSE06 DFPT permittivity and Born charges with their ground state (10 atoms, 25 k-points, 72-point k-mesh for the field's response in a reduced basis, 3×3×3 k-mesh for the exact exchange in that response): 7.3 min on 16 vCPUs (Intel Xeon).", "Together these used 2.0 vCPU-hours."]}}